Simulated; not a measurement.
{"material": "amorphous Zn₀.₉Al₀.₁O₁.₀₅ on GaN", "family": "amorphous insulators on GaN and silicon carbide", "design": {"channel": "GaN", "host": "Zn", "guest": "Al", "share": 0.1, "nitrogen": 0}, "what": "one periodic stack of amorphous Zn₀.₉Al₀.₁O₁.₀₅ and GaN(0001), with two interfaces", "formula": "Al8Ga120Zn67H18N120O88", "method": "Quenched from the melt with the learned potential PET-MAD, and partly relaxed in r²SCAN with the channel's inner planes held. The barriers use this stack's line-up, HSE06 edges for the channel, and dielectric-dependent PBE0 edges for the vibrating glass. The channel is two mirrored halves, whose backs are capped with hydrogen and face each other across a gap.", "check_against_measurements": {"summary": "Barriers for holes were compared with 18 photoemission values from three groups, mostly of simple oxides on GaN. A change of insulator within one group's values was 0.63 eV off, against 1.03 eV for predicting no change, but among the metal oxides alone it was hardly better than predicting no change. Barriers for electrons failed the same check (1.6 eV off, no better than no change), and oxynitrides, the interface's own dipole and the other properties are unchecked.", "properties": {"barrier for holes": {"bar": "missed, with an error in a change of 0.63 eV, where 0.5 was allowed and predicting no change gives 1.03", "least_change_taken_as_resolved": "0.65 eV"}}, "failed": {"barrier for electrons": "an error in a change of 1.63 eV, against a bar of 0.50 and 1.60 for predicting no change"}}, "known_limit": "Against 12 measured cases on GaN and SiC, ten of this method's conduction edges were within about 0.8 eV, as often high as low. MgO's was about 3 eV too low, and that of an oxide of Al and Ti 1.5 eV too high. So a change in the barrier for electrons between insulators was no better than predicting none.", "caveats": ["By our own rule, a cell is partly crystallised if its cations' strongest Bragg peak is over half a perfect crystal's. Glassy ones have 0.15 to 0.4 of it, and some lie between.", "The hybrid's gaps of these glasses can miss those of real films by about 2 eV either way. Silica's is 9.9 eV against a measured 8.9 (Afanas'ev and Stesmans, 2000), and MgO's barriers on GaN are 2.3 eV for holes and 0.1 for electrons, against a measured 1.2 and 2.8 (Supardan and colleagues, 2019)."], "against_photoemission": "This very pair wasn't compared. In the check's ZnO on GaN, the barrier for holes is 0.71 eV below one group's measured value. This design may miss by another amount.", "quench_ps": 14.4, "partly_crystallised": false, "strongest_bragg_peak_of_the_cations": 0.289, "barriers_ev": {"electrons": -0.15, "holes": 0.337}, "r2scan_gap_at_one_k_point_ev": 1.738, "largest_force_left_ev_angstrom": 0.081, "structure_from_learned_potential": {"lattice_angstrom": [[9.567, 5.524, 0.0], [-9.567, 5.524, 0.0], [0.0, 0.0, 50.888]], "sites_fractional": [["Ga", 0.9993, 0.4996, 0.5489], ["Ga", 0.1654, 0.8297, 0.5512], ["Ga", 0.9955, 0.9943, 0.5515], ["Ga", 0.1649, 0.3303, 0.5502], ["Ga", 0.3341, 0.668, 0.551], ["Ga", 0.33, 0.1636, 0.551], ["Ga", 0.4999, 0.4976, 0.5501], ["Ga", 0.6656, 0.8312, 0.5518], ["Ga", 0.5003, 0.0023, 0.5517], ["Ga", 0.6629, 0.3297, 0.5493], ["Ga", 0.8304, 0.6616, 0.5524], ["Ga", 0.8321, 0.163, 0.5507], ["N", 0.1676, 0.665, 0.5379], ["N", 0.332, 0.9986, 0.5391], ["N", 0.1624, 0.1617, 0.5389], ["N", 0.333, 0.4988, 0.539], ["N", 0.5006, 0.8347, 0.5392], ["N", 0.4964, 0.3302, 0.538], ["N", 0.6661, 0.6642, 0.539], ["N", 0.8318, 0.9973, 0.5387], ["N", 0.6677, 0.1659, 0.5383], ["N", 0.8301, 0.4978, 0.5384], ["N", 0.9959, 0.8284, 0.5392], ["N", 0.9982, 0.3301, 0.5384], ["Ga", 0.1674, 0.667, 0.4999], ["Ga", 0.3333, 0.9997, 0.5005], ["Ga", 0.166, 0.1656, 0.5003], ["Ga", 0.3334, 0.5002, 0.5003], ["Ga", 0.5004, 0.8338, 0.5006], ["Ga", 0.4992, 0.3328, 0.4998], ["Ga", 0.6672, 0.6667, 0.5005], ["Ga", 0.8332, 0.9995, 0.5003], ["Ga", 0.6668, 0.1662, 0.5], ["Ga", 0.8328, 0.5004, 0.5], ["Ga", 0.9993, 0.8325, 0.5006], ["Ga", 0.9996, 0.3325, 0.5], ["N", 0.0, 0.5, 0.4877], ["N", 0.1667, 0.8333, 0.4877], ["N", 0.0, 0.0, 0.4877], ["N", 0.1667, 0.3333, 0.4877], ["N", 0.3333, 0.6667, 0.4877], ["N", 0.3333, 0.1667, 0.4877], ["N", 0.5, 0.5, 0.4877], ["N", 0.6667, 0.8333, 0.4877], ["N", 0.5, 0.0, 0.4877], ["N", 0.6667, 0.3333, 0.4877], ["N", 0.8333, 0.6667, 0.4877], ["N", 0.8333, 0.1667, 0.4877], ["Ga", 0.0, 0.5, 0.4493], ["Ga", 0.1667, 0.8333, 0.4493], ["Ga", 0.0, 0.0, 0.4493], ["Ga", 0.1667, 0.3333, 0.4493], ["Ga", 0.3333, 0.6667, 0.4493], ["Ga", 0.3333, 0.1667, 0.4493], ["Ga", 0.5, 0.5, 0.4493], ["Ga", 0.6667, 0.8333, 0.4493], ["Ga", 0.5, 0.0, 0.4493], ["Ga", 0.6667, 0.3333, 0.4493], ["Ga", 0.8333, 0.6667, 0.4493], ["Ga", 0.8333, 0.1667, 0.4493], ["N", 0.1667, 0.6667, 0.4367], ["N", 0.3333, 1.0, 0.4367], ["N", 0.1667, 0.1667, 0.4367], ["N", 0.3333, 0.5, 0.4367], ["N", 0.5, 0.8333, 0.4367], ["N", 0.5, 0.3333, 0.4367], ["N", 0.6667, 0.6667, 0.4367], ["N", 0.8333, 1.0, 0.4367], ["N", 0.6667, 0.1667, 0.4367], ["N", 0.8333, 0.5, 0.4367], ["N", 0.0, 0.8333, 0.4367], ["N", 1.0, 0.3333, 0.4367], ["Ga", 0.1667, 0.6667, 0.3982], ["Ga", 0.3333, 1.0, 0.3982], ["Ga", 0.1667, 0.1667, 0.3982], ["Ga", 0.3333, 0.5, 0.3982], ["Ga", 0.5, 0.8333, 0.3982], ["Ga", 0.5, 0.3333, 0.3982], ["Ga", 0.6667, 0.6667, 0.3982], ["Ga", 0.8333, 1.0, 0.3982], ["Ga", 0.6667, 0.1667, 0.3982], ["Ga", 0.8333, 0.5, 0.3982], ["Ga", 0.0, 0.8333, 0.3982], ["Ga", 1.0, 0.3333, 0.3982], ["N", 0.0, 0.5, 0.3857], ["N", 0.1667, 0.8333, 0.3857], ["N", 0.0, 0.0, 0.3857], ["N", 0.1667, 0.3333, 0.3857], ["N", 0.3333, 0.6667, 0.3857], ["N", 0.3333, 0.1667, 0.3857], ["N", 0.5, 0.5, 0.3857], ["N", 0.6667, 0.8333, 0.3857], ["N", 0.5, 0.0, 0.3857], ["N", 0.6667, 0.3333, 0.3857], ["N", 0.8333, 0.6667, 0.3857], ["N", 0.8333, 0.1667, 0.3857], ["Ga", 0.0, 0.5, 0.3472], ["Ga", 0.1667, 0.8333, 0.3472], ["Ga", 0.0, 0.0, 0.3472], ["Ga", 0.1667, 0.3333, 0.3472], ["Ga", 0.3333, 0.6667, 0.3472], ["Ga", 0.3333, 0.1667, 0.3472], ["Ga", 0.5, 0.5, 0.3472], ["Ga", 0.6667, 0.8333, 0.3472], ["Ga", 0.5, 0.0, 0.3472], ["Ga", 0.6667, 0.3333, 0.3472], ["Ga", 0.8333, 0.6667, 0.3472], ["Ga", 0.8333, 0.1667, 0.3472], ["N", 0.1667, 0.6667, 0.3346], ["N", 0.3333, 1.0, 0.3346], ["N", 0.1667, 0.1667, 0.3346], ["N", 0.3333, 0.5, 0.3346], ["N", 0.5, 0.8333, 0.3346], ["N", 0.5, 0.3333, 0.3346], ["N", 0.6667, 0.6667, 0.3346], ["N", 0.8333, 1.0, 0.3346], ["N", 0.6667, 0.1667, 0.3346], ["N", 0.8333, 0.5, 0.3346], ["N", 0.0, 0.8333, 0.3346], ["N", 1.0, 0.3333, 0.3346], ["H", 0.3333, 1.0, 0.3146], ["H", 0.1667, 0.1667, 0.3146], ["H", 0.3333, 0.5, 0.3146], ["H", 0.5, 0.8333, 0.3146], ["H", 0.6667, 0.6667, 0.3146], ["H", 0.6667, 0.1667, 0.3146], ["H", 0.8333, 0.5, 0.3146], ["H", 0.0, 0.8333, 0.3146], ["H", 1.0, 0.3333, 0.3146], ["Ga", 0.9985, 0.4995, 0.9998], ["Ga", 0.1683, 0.8358, 0.0021], ["Ga", 0.0058, 0.0048, 0.9966], ["Ga", 0.1688, 0.3351, 0.9979], ["Ga", 0.3302, 0.6658, 0.0015], ["Ga", 0.3376, 0.1713, 0.0025], ["Ga", 0.5042, 0.5064, 0.0012], ["Ga", 0.6715, 0.8368, 0.9998], ["Ga", 0.503, 0.9996, 0.0006], ["Ga", 0.6688, 0.3376, 0.9993], ["Ga", 0.8378, 0.6682, 0.9988], ["Ga", 0.8346, 0.17, 0.9999], ["N", 0.1645, 0.6661, 0.0136], ["N", 0.3376, 0.0023, 0.0134], ["N", 0.1673, 0.169, 0.012], ["N", 0.3331, 0.4998, 0.0124], ["N", 0.5012, 0.8325, 0.0126], ["N", 0.5051, 0.3395, 0.0131], ["N", 0.6724, 0.6711, 0.0127], ["N", 0.8391, 0.0039, 0.0114], ["N", 0.6667, 0.1694, 0.0123], ["N", 0.834, 0.5008, 0.0125], ["N", 0.0011, 0.8384, 0.0117], ["N", 0.0039, 0.336, 0.012], ["Ga", 0.166, 0.6661, 0.0515], ["Ga", 0.3342, 0.0001, 0.0515], ["Ga", 0.1655, 0.1667, 0.0505], ["Ga", 0.3327, 0.4991, 0.0509], ["Ga", 0.5005, 0.8332, 0.0511], ["Ga", 0.5015, 0.3345, 0.0513], ["Ga", 0.668, 0.6675, 0.0509], ["Ga", 0.8348, 0.0006, 0.0502], ["Ga", 0.6669, 0.1674, 0.0508], ["Ga", 0.8335, 0.5003, 0.0508], ["Ga", 0.9994, 0.8345, 0.0505], ["Ga", 0.0011, 0.334, 0.0505], ["N", 0.0, 0.5, 0.0636], ["N", 0.1667, 0.8333, 0.0636], ["N", 0.0, 0.0, 0.0636], ["N", 0.1667, 0.3333, 0.0636], ["N", 0.3333, 0.6667, 0.0636], ["N", 0.3333, 0.1667, 0.0636], ["N", 0.5, 0.5, 0.0636], ["N", 0.6667, 0.8333, 0.0636], ["N", 0.5, 0.0, 0.0636], ["N", 0.6667, 0.3333, 0.0636], ["N", 0.8333, 0.6667, 0.0636], ["N", 0.8333, 0.1667, 0.0636], ["Ga", 0.0, 0.5, 0.1021], ["Ga", 0.1667, 0.8333, 0.1021], ["Ga", 0.0, 0.0, 0.1021], ["Ga", 0.1667, 0.3333, 0.1021], ["Ga", 0.3333, 0.6667, 0.1021], ["Ga", 0.3333, 0.1667, 0.1021], ["Ga", 0.5, 0.5, 0.1021], ["Ga", 0.6667, 0.8333, 0.1021], ["Ga", 0.5, 0.0, 0.1021], ["Ga", 0.6667, 0.3333, 0.1021], ["Ga", 0.8333, 0.6667, 0.1021], ["Ga", 0.8333, 0.1667, 0.1021], ["N", 0.1667, 0.6667, 0.1147], ["N", 0.3333, 1.0, 0.1147], ["N", 0.1667, 0.1667, 0.1147], ["N", 0.3333, 0.5, 0.1147], ["N", 0.5, 0.8333, 0.1147], ["N", 0.5, 0.3333, 0.1147], ["N", 0.6667, 0.6667, 0.1147], ["N", 0.8333, 1.0, 0.1147], ["N", 0.6667, 0.1667, 0.1147], ["N", 0.8333, 0.5, 0.1147], ["N", 0.0, 0.8333, 0.1147], ["N", 1.0, 0.3333, 0.1147], ["Ga", 0.1667, 0.6667, 0.1531], ["Ga", 0.3333, 1.0, 0.1531], ["Ga", 0.1667, 0.1667, 0.1531], ["Ga", 0.3333, 0.5, 0.1531], ["Ga", 0.5, 0.8333, 0.1531], ["Ga", 0.5, 0.3333, 0.1531], ["Ga", 0.6667, 0.6667, 0.1531], ["Ga", 0.8333, 1.0, 0.1531], ["Ga", 0.6667, 0.1667, 0.1531], ["Ga", 0.8333, 0.5, 0.1531], ["Ga", 0.0, 0.8333, 0.1531], ["Ga", 1.0, 0.3333, 0.1531], ["N", 0.0, 0.5, 0.1657], ["N", 0.1667, 0.8333, 0.1657], ["N", 0.0, 0.0, 0.1657], ["N", 0.1667, 0.3333, 0.1657], ["N", 0.3333, 0.6667, 0.1657], ["N", 0.3333, 0.1667, 0.1657], ["N", 0.5, 0.5, 0.1657], ["N", 0.6667, 0.8333, 0.1657], ["N", 0.5, 0.0, 0.1657], ["N", 0.6667, 0.3333, 0.1657], ["N", 0.8333, 0.6667, 0.1657], ["N", 0.8333, 0.1667, 0.1657], ["Ga", 0.0, 0.5, 0.2041], ["Ga", 0.1667, 0.8333, 0.2041], ["Ga", 0.0, 0.0, 0.2041], ["Ga", 0.1667, 0.3333, 0.2041], ["Ga", 0.3333, 0.6667, 0.2041], ["Ga", 0.3333, 0.1667, 0.2041], ["Ga", 0.5, 0.5, 0.2041], ["Ga", 0.6667, 0.8333, 0.2041], ["Ga", 0.5, 0.0, 0.2041], ["Ga", 0.6667, 0.3333, 0.2041], ["Ga", 0.8333, 0.6667, 0.2041], ["Ga", 0.8333, 0.1667, 0.2041], ["N", 0.1667, 0.6667, 0.2167], ["N", 0.3333, 1.0, 0.2167], ["N", 0.1667, 0.1667, 0.2167], ["N", 0.3333, 0.5, 0.2167], ["N", 0.5, 0.8333, 0.2167], ["N", 0.5, 0.3333, 0.2167], ["N", 0.6667, 0.6667, 0.2167], ["N", 0.8333, 1.0, 0.2167], ["N", 0.6667, 0.1667, 0.2167], ["N", 0.8333, 0.5, 0.2167], ["N", 0.0, 0.8333, 0.2167], ["N", 1.0, 0.3333, 0.2167], ["H", 0.3333, 1.0, 0.2368], ["H", 0.1667, 0.1667, 0.2368], ["H", 0.3333, 0.5, 0.2368], ["H", 0.5, 0.8333, 0.2368], ["H", 0.6667, 0.6667, 0.2368], ["H", 0.6667, 0.1667, 0.2368], ["H", 0.8333, 0.5, 0.2368], ["H", 0.0, 0.8333, 0.2368], ["H", 1.0, 0.3333, 0.2368], ["O", 0.6296, 0.9855, 0.6271], ["O", 0.8025, 0.4074, 0.8376], ["Zn", 0.1535, 0.6537, 0.6046], ["Zn", 0.8191, 0.9771, 0.6082], ["O", 0.9917, 0.4948, 0.5851], ["Zn", 0.6392, 0.3755, 0.6613], ["O", 0.9468, 0.8178, 0.7486], ["Zn", 0.4063, 0.3889, 0.7076], ["O", 0.3078, 0.6601, 0.9648], ["Zn", 0.2831, 0.4587, 0.7554], ["Zn", 0.6628, 0.6623, 0.6055], ["O", 0.1323, 0.5912, 0.684], ["O", 0.1585, 0.698, 0.9198], ["Zn", 0.6586, 0.8924, 0.6565], ["O", 0.9929, 0.9875, 0.5887], ["Zn", 0.8457, 0.2596, 0.8329], ["O", 0.6492, 0.1833, 0.911], ["O", 0.5534, 0.1045, 0.7241], ["O", 0.3358, 0.1918, 0.5873], ["Zn", 0.8919, 0.8647, 0.7135], ["O", 0.1347, 0.6641, 0.8195], ["O", 0.8346, 0.6618, 0.9626], ["O", 0.017, 0.018, 0.6915], ["Zn", 0.1447, 0.9215, 0.7486], ["O", 0.6801, 0.723, 0.7203], ["O", 0.4599, 0.55, 0.8703], ["O", 0.8138, 0.4018, 0.6731], ["Zn", 0.4951, 0.8112, 0.95], ["O", 0.5029, 0.4863, 0.5879], ["Zn", 0.2224, 0.1667, 0.9403], ["Zn", 0.0211, 0.0655, 0.8863], ["O", 0.7419, 0.4825, 0.7287], ["O", 0.4384, 0.6717, 0.9208], ["Zn", 0.8577, 0.7793, 0.6569], ["O", 0.1803, 0.0844, 0.8255], ["Zn", 0.8363, 0.8783, 0.7695], ["Zn", 0.3219, 0.2961, 0.6506], ["O", 0.4582, 0.4459, 0.7431], ["Zn", 0.6773, 0.2872, 0.7368], ["O", 0.3577, 0.5281, 0.6897], ["O", 0.0274, 0.032, 0.9592], ["O", 0.186, 0.8337, 0.9662], ["Zn", 0.8213, 0.4654, 0.6026], ["Zn", 0.1458, 0.6985, 0.8581], ["O", 0.1732, 0.5373, 0.7723], ["Zn", 0.2144, 0.0613, 0.6991], ["O", 0.0537, 0.4602, 0.6331], ["O", 0.508, 0.516, 0.9646], ["O", 0.337, 0.2372, 0.6846], ["O", 0.3584, 0.1758, 0.9668], ["O", 0.3133, 0.06, 0.9191], ["O", 0.6762, 0.8232, 0.5876], ["Zn", 0.8439, 0.5121, 0.9427], ["Zn", 0.5064, 0.3495, 0.9489], ["O", 0.6428, 0.3226, 0.5861], ["Zn", 0.2958, 0.6771, 0.9007], ["Al", 0.3585, 0.5836, 0.8483], ["O", 0.8336, 0.5228, 0.9043], ["Zn", 0.1897, 0.876, 0.9056], ["Zn", 0.3409, 0.4906, 0.9436], ["Zn", 0.4621, 0.9748, 0.6975], ["O", 0.4121, 0.9955, 0.8346], ["Zn", 0.0106, 0.4281, 0.7493], ["O", 0.0283, 0.8999, 0.9026], ["Zn", 0.4819, 0.1663, 0.8986], ["O", 0.6626, 0.7048, 0.6426], ["O", 0.5879, 0.486, 0.6838], ["O", 0.824, 0.3029, 0.7635], ["O", 0.1719, 0.3319, 0.9607], ["Zn", 0.5888, 0.8744, 0.8003], ["O", 0.4493, 0.2481, 0.8693], ["Zn", 0.31, 0.8309, 0.8129], ["Al", 0.9078, 0.3469, 0.6532], ["O", 0.373, 0.3467, 0.9231], ["Zn", 0.1775, 0.8149, 0.656], ["Zn", 0.4864, 0.7106, 0.7077], ["O", 0.0226, 0.5946, 0.7312], ["O", 0.9002, 0.0819, 0.9145], ["O", 0.0113, 0.7827, 0.6392], ["Zn", 0.6786, 0.6744, 0.9497], ["Zn", 0.0818, 0.3597, 0.8734], ["Zn", 0.5762, 0.671, 0.8959], ["Zn", 0.333, 0.5006, 0.6013], ["O", 0.8227, 0.6434, 0.5901], ["O", 0.914, 0.0654, 0.7607], ["O", 0.4103, 0.6675, 0.742], ["Zn", 0.4459, 0.8545, 0.6107], ["O", 0.9792, 0.2567, 0.6709], ["Zn", 0.5662, 0.6439, 0.7553], ["Zn", 0.3889, 0.2658, 0.7632], ["Zn", 0.921, 0.5958, 0.8232], ["O", 0.6701, 0.3446, 0.9617], ["O", 0.136, 0.162, 0.6398], ["Zn", 0.8991, 0.9111, 0.9306], ["Zn", 0.0024, 0.337, 0.6024], ["O", 0.7793, 0.2884, 0.6262], ["Al", 0.0019, 0.1095, 0.6637], ["Zn", 0.5, 0.568, 0.6613], ["Al", 0.6769, 0.1332, 0.6068], ["O", 0.6273, 0.9703, 0.8709], ["Zn", 0.8059, 0.4006, 0.8765], ["O", 0.5299, 0.8585, 0.6837], ["O", 0.8699, 0.6976, 0.6911], ["Al", 0.4623, 0.9071, 0.8572], ["O", 0.1643, 0.2524, 0.8795], ["Zn", 0.6717, 0.1721, 0.9479], ["O", 0.3155, 0.8402, 0.8787], ["O", 0.207, 0.5597, 0.8688], ["Zn", 0.1574, 0.1553, 0.6033], ["Zn", 0.1767, 0.2561, 0.814], ["O", 0.5055, 0.3317, 0.6339], ["Al", 0.1598, 0.674, 0.9534], ["Zn", 0.1374, 0.4908, 0.8086], ["Zn", 0.0375, 0.9213, 0.8422], ["O", 0.7334, 0.0582, 0.8137], ["O", 0.6669, 0.8327, 0.9635], ["O", 0.8317, 0.5606, 0.7896], ["O", 0.6601, 0.7671, 0.7837], ["O", 0.5216, 0.0269, 0.5874], ["O", 0.2833, 0.7539, 0.6342], ["Zn", 0.8891, 0.7087, 0.8919], ["O", 0.8336, 0.1896, 0.9644], ["Al", 0.7074, 0.588, 0.7079], ["O", 0.3354, 0.6669, 0.5876], ["Zn", 0.0991, 0.178, 0.7482], ["O", 0.3374, 0.4808, 0.6379], ["Zn", 0.7142, 0.3648, 0.788], ["O", 0.8578, 0.9724, 0.6463], ["O", 0.003, 0.288, 0.8113], ["Zn", 0.006, 0.8247, 0.6034], ["O", 0.0049, 0.5267, 0.9636], ["Zn", 0.3025, 0.7255, 0.7625], ["Zn", 0.3656, 0.3513, 0.8839], ["O", 0.2755, 0.8625, 0.7427], ["O", 0.8837, 0.271, 0.8719], ["Zn", 0.8919, 0.6152, 0.7546], ["O", 0.8316, 0.1575, 0.5881], ["O", 0.4394, 0.7619, 0.8365], ["O", 0.1549, 0.8125, 0.5866], ["O", 0.2288, 0.11, 0.7376], ["Zn", 0.2363, 0.5744, 0.6529], ["Zn", 0.8663, 0.1718, 0.7835], ["O", 0.5389, 0.2315, 0.7709], ["O", 0.9862, 0.7326, 0.8543], ["O", 0.4387, 0.8878, 0.7835], ["O", 0.7449, 0.7377, 0.9132], ["Al", 0.4955, 0.3255, 0.5999], ["Zn", 0.9848, 0.1911, 0.9467], ["Zn", 0.1919, 0.737, 0.7121], ["Zn", 0.9288, 0.5484, 0.6971], ["Zn", 0.3494, 0.1239, 0.8424], ["Zn", 0.7609, 0.1097, 0.896], ["O", 0.2786, 0.4564, 0.8247], ["O", 0.1624, 0.3291, 0.5871], ["O", 0.8993, 0.9507, 0.8577], ["O", 0.2625, 0.9113, 0.6881], ["Zn", 0.7659, 0.9864, 0.8456], ["O", 0.1145, 0.3476, 0.7304], ["Zn", 0.1438, 0.4209, 0.696], ["O", 0.2374, 0.286, 0.7771], ["Zn", 0.3441, 0.0022, 0.9528], ["Zn", 0.4678, 0.0315, 0.7579], ["O", 0.5084, 0.9912, 0.963]]}, "structure_after_r2scan": {"lattice_angstrom": [[9.567, 5.524, 0.0], [-9.567, 5.524, 0.0], [0.0, 0.0, 50.888]], "sites_fractional": [["Ga", 0.0004, 0.4998, 0.5492], ["Ga", 0.1662, 0.829, 0.552], ["Ga", 0.9953, 0.9941, 0.5519], ["Ga", 0.1655, 0.3309, 0.5506], ["Ga", 0.3345, 0.6684, 0.5517], ["Ga", 0.3304, 0.1634, 0.5514], ["Ga", 0.501, 0.4974, 0.5507], ["Ga", 0.6659, 0.8314, 0.5525], ["Ga", 0.501, 0.0018, 0.5518], ["Ga", 0.6631, 0.3284, 0.5499], ["Ga", 0.8316, 0.6617, 0.5527], ["Ga", 0.8331, 0.1634, 0.5509], ["N", 0.1683, 0.6653, 0.538], ["N", 0.3322, 0.9983, 0.5393], ["N", 0.163, 0.162, 0.5391], ["N", 0.3343, 0.4992, 0.5393], ["N", 0.5012, 0.8343, 0.5393], ["N", 0.4974, 0.3299, 0.5382], ["N", 0.6669, 0.6646, 0.5393], ["N", 0.8319, 0.9971, 0.5389], ["N", 0.6685, 0.166, 0.5383], ["N", 0.83, 0.4968, 0.5386], ["N", 0.9973, 0.8287, 0.5394], ["N", 0.9991, 0.3304, 0.5384], ["Ga", 0.1676, 0.6672, 0.5001], ["Ga", 0.3332, 0.9997, 0.5008], ["Ga", 0.166, 0.1656, 0.5005], ["Ga", 0.3336, 0.5004, 0.5005], ["Ga", 0.5005, 0.8337, 0.5008], ["Ga", 0.4994, 0.3329, 0.5], ["Ga", 0.6673, 0.6669, 0.5007], ["Ga", 0.8331, 0.9994, 0.5006], ["Ga", 0.6669, 0.1663, 0.5001], ["Ga", 0.8327, 0.5002, 0.5002], ["Ga", 0.9996, 0.8326, 0.5009], ["Ga", 0.9997, 0.3326, 0.5001], ["N", 0.0, 0.5, 0.4877], ["N", 0.1667, 0.8333, 0.4877], ["N", 0.0, 0.0, 0.4877], ["N", 0.1667, 0.3333, 0.4877], ["N", 0.3333, 0.6667, 0.4877], ["N", 0.3333, 0.1667, 0.4877], ["N", 0.5, 0.5, 0.4877], ["N", 0.6667, 0.8333, 0.4877], ["N", 0.5, 0.0, 0.4877], ["N", 0.6667, 0.3333, 0.4877], ["N", 0.8333, 0.6667, 0.4877], ["N", 0.8333, 0.1667, 0.4877], ["Ga", 0.0, 0.5, 0.4493], ["Ga", 0.1667, 0.8333, 0.4493], ["Ga", 0.0, 0.0, 0.4493], ["Ga", 0.1667, 0.3333, 0.4493], ["Ga", 0.3333, 0.6667, 0.4493], ["Ga", 0.3333, 0.1667, 0.4493], ["Ga", 0.5, 0.5, 0.4493], ["Ga", 0.6667, 0.8333, 0.4493], ["Ga", 0.5, 0.0, 0.4493], ["Ga", 0.6667, 0.3333, 0.4493], ["Ga", 0.8333, 0.6667, 0.4493], ["Ga", 0.8333, 0.1667, 0.4493], ["N", 0.1667, 0.6667, 0.4367], ["N", 0.3333, 1.0, 0.4367], ["N", 0.1667, 0.1667, 0.4367], ["N", 0.3333, 0.5, 0.4367], ["N", 0.5, 0.8333, 0.4367], ["N", 0.5, 0.3333, 0.4367], ["N", 0.6667, 0.6667, 0.4367], ["N", 0.8333, 1.0, 0.4367], ["N", 0.6667, 0.1667, 0.4367], ["N", 0.8333, 0.5, 0.4367], ["N", 0.0, 0.8333, 0.4367], ["N", 1.0, 0.3333, 0.4367], ["Ga", 0.1667, 0.6667, 0.3982], ["Ga", 0.3333, 1.0, 0.3982], ["Ga", 0.1667, 0.1667, 0.3982], ["Ga", 0.3333, 0.5, 0.3982], ["Ga", 0.5, 0.8333, 0.3982], ["Ga", 0.5, 0.3333, 0.3982], ["Ga", 0.6667, 0.6667, 0.3982], ["Ga", 0.8333, 1.0, 0.3982], ["Ga", 0.6667, 0.1667, 0.3982], ["Ga", 0.8333, 0.5, 0.3982], ["Ga", 0.0, 0.8333, 0.3982], ["Ga", 1.0, 0.3333, 0.3982], ["N", 0.0, 0.5, 0.3857], ["N", 0.1667, 0.8333, 0.3857], ["N", 0.0, 0.0, 0.3857], ["N", 0.1667, 0.3333, 0.3857], ["N", 0.3333, 0.6667, 0.3857], ["N", 0.3333, 0.1667, 0.3857], ["N", 0.5, 0.5, 0.3857], ["N", 0.6667, 0.8333, 0.3857], ["N", 0.5, 0.0, 0.3857], ["N", 0.6667, 0.3333, 0.3857], ["N", 0.8333, 0.6667, 0.3857], ["N", 0.8333, 0.1667, 0.3857], ["Ga", 0.0, 0.5, 0.3472], ["Ga", 0.1667, 0.8333, 0.3472], ["Ga", 0.0, 0.0, 0.3472], ["Ga", 0.1667, 0.3333, 0.3472], ["Ga", 0.3333, 0.6667, 0.3472], ["Ga", 0.3333, 0.1667, 0.3472], ["Ga", 0.5, 0.5, 0.3472], ["Ga", 0.6667, 0.8333, 0.3472], ["Ga", 0.5, 0.0, 0.3472], ["Ga", 0.6667, 0.3333, 0.3472], ["Ga", 0.8333, 0.6667, 0.3472], ["Ga", 0.8333, 0.1667, 0.3472], ["N", 0.1667, 0.6667, 0.3346], ["N", 0.3333, 1.0, 0.3346], ["N", 0.1667, 0.1667, 0.3346], ["N", 0.3333, 0.5, 0.3346], ["N", 0.5, 0.8333, 0.3346], ["N", 0.5, 0.3333, 0.3346], ["N", 0.6667, 0.6667, 0.3346], ["N", 0.8333, 1.0, 0.3346], ["N", 0.6667, 0.1667, 0.3346], ["N", 0.8333, 0.5, 0.3346], ["N", 0.0, 0.8333, 0.3346], ["N", 1.0, 0.3333, 0.3346], ["H", 0.3333, 1.0, 0.3146], ["H", 0.1667, 0.1667, 0.3146], ["H", 0.3333, 0.5, 0.3146], ["H", 0.5, 0.8333, 0.3146], ["H", 0.6667, 0.6667, 0.3146], ["H", 0.6667, 0.1667, 0.3146], ["H", 0.8333, 0.5, 0.3146], ["H", 0.0, 0.8333, 0.3146], ["H", 1.0, 0.3333, 0.3146], ["Ga", 0.9969, 0.4995, 0.9998], ["Ga", 0.1673, 0.8361, 0.0021], ["Ga", 0.0046, 0.0053, 0.9965], ["Ga", 0.1674, 0.3357, 0.998], ["Ga", 0.3288, 0.6658, 0.0016], ["Ga", 0.3359, 0.171, 0.0024], ["Ga", 0.5027, 0.5062, 0.0012], ["Ga", 0.6706, 0.8368, 0.9997], ["Ga", 0.502, 0.9996, 0.0005], ["Ga", 0.6673, 0.3378, 0.9992], ["Ga", 0.8363, 0.6679, 0.9987], ["Ga", 0.8336, 0.1703, 0.9999], ["N", 0.1632, 0.6662, 0.0137], ["N", 0.3368, 0.0024, 0.0134], ["N", 0.1663, 0.1694, 0.012], ["N", 0.3322, 0.5001, 0.0125], ["N", 0.5003, 0.8326, 0.0126], ["N", 0.5037, 0.3392, 0.0131], ["N", 0.6713, 0.6709, 0.0127], ["N", 0.838, 0.0041, 0.0115], ["N", 0.6658, 0.1696, 0.0122], ["N", 0.8326, 0.5008, 0.0126], ["N", 0.9999, 0.8384, 0.0116], ["N", 0.0026, 0.3362, 0.0121], ["Ga", 0.1657, 0.666, 0.0515], ["Ga", 0.3342, 0.0002, 0.0514], ["Ga", 0.1653, 0.1668, 0.0505], ["Ga", 0.3325, 0.4991, 0.0509], ["Ga", 0.5004, 0.8333, 0.051], ["Ga", 0.5014, 0.3345, 0.0512], ["Ga", 0.6679, 0.6675, 0.0508], ["Ga", 0.8347, 0.0006, 0.0502], ["Ga", 0.6667, 0.1675, 0.0507], ["Ga", 0.8332, 0.5003, 0.0507], ["Ga", 0.999, 0.8344, 0.0503], ["Ga", 0.0009, 0.3341, 0.0505], ["N", 0.0, 0.5, 0.0636], ["N", 0.1667, 0.8333, 0.0636], ["N", 0.0, 0.0, 0.0636], ["N", 0.1667, 0.3333, 0.0636], ["N", 0.3333, 0.6667, 0.0636], ["N", 0.3333, 0.1667, 0.0636], ["N", 0.5, 0.5, 0.0636], ["N", 0.6667, 0.8333, 0.0636], ["N", 0.5, 0.0, 0.0636], ["N", 0.6667, 0.3333, 0.0636], ["N", 0.8333, 0.6667, 0.0636], ["N", 0.8333, 0.1667, 0.0636], ["Ga", 0.0, 0.5, 0.1021], ["Ga", 0.1667, 0.8333, 0.1021], ["Ga", 0.0, 0.0, 0.1021], ["Ga", 0.1667, 0.3333, 0.1021], ["Ga", 0.3333, 0.6667, 0.1021], ["Ga", 0.3333, 0.1667, 0.1021], ["Ga", 0.5, 0.5, 0.1021], ["Ga", 0.6667, 0.8333, 0.1021], ["Ga", 0.5, 0.0, 0.1021], ["Ga", 0.6667, 0.3333, 0.1021], ["Ga", 0.8333, 0.6667, 0.1021], ["Ga", 0.8333, 0.1667, 0.1021], ["N", 0.1667, 0.6667, 0.1147], ["N", 0.3333, 1.0, 0.1147], ["N", 0.1667, 0.1667, 0.1147], ["N", 0.3333, 0.5, 0.1147], ["N", 0.5, 0.8333, 0.1147], ["N", 0.5, 0.3333, 0.1147], ["N", 0.6667, 0.6667, 0.1147], ["N", 0.8333, 1.0, 0.1147], ["N", 0.6667, 0.1667, 0.1147], ["N", 0.8333, 0.5, 0.1147], ["N", 0.0, 0.8333, 0.1147], ["N", 1.0, 0.3333, 0.1147], ["Ga", 0.1667, 0.6667, 0.1531], ["Ga", 0.3333, 1.0, 0.1531], ["Ga", 0.1667, 0.1667, 0.1531], ["Ga", 0.3333, 0.5, 0.1531], ["Ga", 0.5, 0.8333, 0.1531], ["Ga", 0.5, 0.3333, 0.1531], ["Ga", 0.6667, 0.6667, 0.1531], ["Ga", 0.8333, 1.0, 0.1531], ["Ga", 0.6667, 0.1667, 0.1531], ["Ga", 0.8333, 0.5, 0.1531], ["Ga", 0.0, 0.8333, 0.1531], ["Ga", 1.0, 0.3333, 0.1531], ["N", 0.0, 0.5, 0.1657], ["N", 0.1667, 0.8333, 0.1657], ["N", 0.0, 0.0, 0.1657], ["N", 0.1667, 0.3333, 0.1657], ["N", 0.3333, 0.6667, 0.1657], ["N", 0.3333, 0.1667, 0.1657], ["N", 0.5, 0.5, 0.1657], ["N", 0.6667, 0.8333, 0.1657], ["N", 0.5, 0.0, 0.1657], ["N", 0.6667, 0.3333, 0.1657], ["N", 0.8333, 0.6667, 0.1657], ["N", 0.8333, 0.1667, 0.1657], ["Ga", 0.0, 0.5, 0.2041], ["Ga", 0.1667, 0.8333, 0.2041], ["Ga", 0.0, 0.0, 0.2041], ["Ga", 0.1667, 0.3333, 0.2041], ["Ga", 0.3333, 0.6667, 0.2041], ["Ga", 0.3333, 0.1667, 0.2041], ["Ga", 0.5, 0.5, 0.2041], ["Ga", 0.6667, 0.8333, 0.2041], ["Ga", 0.5, 0.0, 0.2041], ["Ga", 0.6667, 0.3333, 0.2041], ["Ga", 0.8333, 0.6667, 0.2041], ["Ga", 0.8333, 0.1667, 0.2041], ["N", 0.1667, 0.6667, 0.2167], ["N", 0.3333, 1.0, 0.2167], ["N", 0.1667, 0.1667, 0.2167], ["N", 0.3333, 0.5, 0.2167], ["N", 0.5, 0.8333, 0.2167], ["N", 0.5, 0.3333, 0.2167], ["N", 0.6667, 0.6667, 0.2167], ["N", 0.8333, 1.0, 0.2167], ["N", 0.6667, 0.1667, 0.2167], ["N", 0.8333, 0.5, 0.2167], ["N", 0.0, 0.8333, 0.2167], ["N", 1.0, 0.3333, 0.2167], ["H", 0.3333, 1.0, 0.2368], ["H", 0.1667, 0.1667, 0.2368], ["H", 0.3333, 0.5, 0.2368], ["H", 0.5, 0.8333, 0.2368], ["H", 0.6667, 0.6667, 0.2368], ["H", 0.6667, 0.1667, 0.2368], ["H", 0.8333, 0.5, 0.2368], ["H", 0.0, 0.8333, 0.2368], ["H", 1.0, 0.3333, 0.2368], ["O", 0.6315, 0.0014, 0.628], ["O", 0.7853, 0.4, 0.8348], ["Zn", 0.1569, 0.6541, 0.6064], ["Zn", 0.8137, 0.9788, 0.6094], ["O", 0.9941, 0.4962, 0.5852], ["Zn", 0.6448, 0.3897, 0.6611], ["O", 0.9417, 0.8225, 0.7488], ["Zn", 0.3915, 0.4066, 0.708], ["O", 0.3045, 0.6603, 0.9651], ["Zn", 0.2776, 0.4634, 0.7565], ["Zn", 0.6662, 0.6629, 0.6059], ["O", 0.1294, 0.5943, 0.6852], ["O", 0.1516, 0.6945, 0.92], ["Zn", 0.6736, 0.9447, 0.6608], ["O", 0.9907, 0.9868, 0.5889], ["Zn", 0.8299, 0.25, 0.8329], ["O", 0.6442, 0.1812, 0.9111], ["O", 0.5485, 0.1195, 0.7278], ["O", 0.3361, 0.1913, 0.5876], ["Zn", 0.8831, 0.862, 0.7138], ["O", 0.1274, 0.6625, 0.8206], ["O", 0.8302, 0.6602, 0.9626], ["O", 0.0038, 0.0107, 0.6909], ["Zn", 0.1397, 0.9229, 0.7476], ["O", 0.6725, 0.7239, 0.72], ["O", 0.4546, 0.5502, 0.8709], ["O", 0.818, 0.4139, 0.6723], ["Zn", 0.4927, 0.8103, 0.95], ["O", 0.5056, 0.4843, 0.5883], ["Zn", 0.2177, 0.16, 0.9394], ["Zn", 0.0165, 0.0638, 0.8861], ["O", 0.7355, 0.4882, 0.7301], ["O", 0.4343, 0.6711, 0.9212], ["Zn", 0.8657, 0.7915, 0.6582], ["O", 0.1728, 0.0824, 0.8265], ["Zn", 0.8305, 0.8815, 0.7698], ["Zn", 0.3199, 0.3066, 0.6507], ["O", 0.4502, 0.4489, 0.7435], ["Zn", 0.6709, 0.2999, 0.7416], ["O", 0.3656, 0.5596, 0.688], ["O", 0.0241, 0.0324, 0.9593], ["O", 0.1848, 0.8335, 0.9663], ["Zn", 0.8249, 0.4693, 0.6025], ["Zn", 0.1397, 0.6958, 0.859], ["O", 0.1707, 0.5434, 0.7736], ["Zn", 0.2068, 0.073, 0.6996], ["O", 0.0663, 0.4741, 0.6332], ["O", 0.5036, 0.5134, 0.9647], ["O", 0.2671, 0.2583, 0.6865], ["O", 0.3539, 0.1731, 0.9667], ["O", 0.3097, 0.0572, 0.919], ["O", 0.6752, 0.8239, 0.5884], ["Zn", 0.8407, 0.5125, 0.942], ["Zn", 0.5016, 0.3465, 0.9486], ["O", 0.6425, 0.3173, 0.5872], ["Zn", 0.2897, 0.6728, 0.901], ["Al", 0.3521, 0.5822, 0.8488], ["O", 0.823, 0.5207, 0.9036], ["Zn", 0.184, 0.8734, 0.9054], ["Zn", 0.3371, 0.4882, 0.9433], ["Zn", 0.4534, 0.9896, 0.7015], ["O", 0.4052, 0.9934, 0.8357], ["Zn", 0.005, 0.4346, 0.751], ["O", 0.0241, 0.9004, 0.9032], ["Zn", 0.4779, 0.1652, 0.8983], ["O", 0.6777, 0.6959, 0.6426], ["O", 0.572, 0.475, 0.6853], ["O", 0.8208, 0.3138, 0.767], ["O", 0.1682, 0.3347, 0.961], ["Zn", 0.5787, 0.8719, 0.8006], ["O", 0.4483, 0.2507, 0.8694], ["Zn", 0.3012, 0.8292, 0.8138], ["Al", 0.9177, 0.3628, 0.6531], ["O", 0.3669, 0.3433, 0.9231], ["Zn", 0.1883, 0.8306, 0.6563], ["Zn", 0.4907, 0.7317, 0.7086], ["O", 0.0174, 0.5993, 0.7324], ["O", 0.8981, 0.0852, 0.9145], ["O", 0.0208, 0.7992, 0.6401], ["Zn", 0.6729, 0.6704, 0.9493], ["Zn", 0.0745, 0.3547, 0.8708], ["Zn", 0.5726, 0.6763, 0.8956], ["Zn", 0.3353, 0.5029, 0.6015], ["O", 0.8257, 0.6437, 0.5901], ["O", 0.9121, 0.0701, 0.7623], ["O", 0.406, 0.6726, 0.7422], ["Zn", 0.4493, 0.8626, 0.6116], ["O", 0.9835, 0.2668, 0.6707], ["Zn", 0.5608, 0.6465, 0.7553], ["Zn", 0.3853, 0.2718, 0.7644], ["Zn", 0.9181, 0.6019, 0.8231], ["O", 0.6667, 0.3441, 0.9617], ["O", 0.1358, 0.1632, 0.6393], ["Zn", 0.8932, 0.9131, 0.9306], ["Zn", 0.0059, 0.3416, 0.6031], ["O", 0.7918, 0.3001, 0.6257], ["Al", 0.0082, 0.119, 0.6642], ["Zn", 0.5107, 0.5832, 0.6615], ["Al", 0.6798, 0.1452, 0.6063], ["O", 0.622, 0.9649, 0.8715], ["Zn", 0.7952, 0.4, 0.8752], ["O", 0.5409, 0.8913, 0.687], ["O", 0.8602, 0.6941, 0.6916], ["Al", 0.4568, 0.9046, 0.8577], ["O", 0.1584, 0.2502, 0.8793], ["Zn", 0.6711, 0.1728, 0.9477], ["O", 0.3106, 0.8373, 0.8795], ["O", 0.2005, 0.5573, 0.8693], ["Zn", 0.156, 0.1546, 0.6031], ["Zn", 0.1676, 0.2527, 0.8146], ["O", 0.5001, 0.3239, 0.6351], ["Al", 0.1568, 0.6735, 0.9534], ["Zn", 0.13, 0.4884, 0.8094], ["Zn", 0.0314, 0.9178, 0.8426], ["O", 0.725, 0.0551, 0.8144], ["O", 0.6646, 0.831, 0.9636], ["O", 0.824, 0.5717, 0.7906], ["O", 0.6537, 0.7685, 0.784], ["O", 0.524, 0.0284, 0.5872], ["O", 0.2916, 0.7628, 0.6356], ["Zn", 0.882, 0.7097, 0.8918], ["O", 0.8317, 0.1883, 0.9644], ["Al", 0.6976, 0.5858, 0.7083], ["O", 0.3366, 0.6692, 0.5881], ["Zn", 0.0954, 0.1826, 0.7487], ["O", 0.3484, 0.4914, 0.6379], ["Zn", 0.7103, 0.371, 0.7944], ["O", 0.8547, 0.9855, 0.6473], ["O", 0.9964, 0.2862, 0.8131], ["Zn", 0.0087, 0.8274, 0.604], ["O", 0.0012, 0.5272, 0.9637], ["Zn", 0.2975, 0.7303, 0.7626], ["Zn", 0.3603, 0.3511, 0.8837], ["O", 0.2739, 0.867, 0.742], ["O", 0.8754, 0.2746, 0.8713], ["Zn", 0.8844, 0.6187, 0.7556], ["O", 0.8324, 0.1613, 0.5881], ["O", 0.4327, 0.7598, 0.8369], ["O", 0.1561, 0.8106, 0.5874], ["O", 0.2247, 0.1142, 0.7382], ["Zn", 0.2508, 0.5875, 0.6555], ["Zn", 0.8614, 0.1762, 0.7842], ["O", 0.5339, 0.2404, 0.7753], ["O", 0.9795, 0.729, 0.8553], ["O", 0.4297, 0.89, 0.7846], ["O", 0.74, 0.7396, 0.9135], ["Al", 0.4948, 0.3231, 0.601], ["Zn", 0.985, 0.1951, 0.9462], ["Zn", 0.1891, 0.7379, 0.7125], ["Zn", 0.9273, 0.5542, 0.6981], ["Zn", 0.3448, 0.1245, 0.8426], ["Zn", 0.7571, 0.1101, 0.8955], ["O", 0.27, 0.4522, 0.826], ["O", 0.1638, 0.3313, 0.5874], ["O", 0.89, 0.9423, 0.8586], ["O", 0.2616, 0.9299, 0.6887], ["Zn", 0.7581, 0.9777, 0.8453], ["O", 0.1094, 0.3544, 0.7315], ["Zn", 0.1386, 0.4172, 0.6962], ["O", 0.2315, 0.2895, 0.778], ["Zn", 0.3438, 0.0013, 0.9524], ["Zn", 0.4652, 0.0425, 0.7613], ["O", 0.5074, 0.9906, 0.9631]]}, "definitions": "The barrier for holes is the channel's valence edge less the insulator's, and that for electrons is the insulator's conduction edge less the channel's. By our own rule, the glass's valence edge passes over one filled level for every 20 anions, which in oxides usually puts it 0.2 to 0.7 eV under the highest, and with nitrogen can put it further. Its conduction edge passes over up to as many empty levels that are spread over fewer than ten atoms.", "run_times": ["r²SCAN and HSE06 on the channel's crystal (4 atoms): 11 s on 16 vCPUs (Intel Xeon).", "melt, quench and vibrations of the glass with PET-MAD, 6 runs (131 atoms): 2,830 to 7,394 s each on 4 vCPUs (AMD EPYC).", "r²SCAN relaxation of the glass in the DFT code, 6 runs (131 atoms): 247 to 919 s each on 16 vCPUs (AMD EPYC).", "levels of the glass in the DFT code, once with HSE06 and twice with dielectric-dependent PBE0, 6 runs (131 atoms): 426 to 666 s each on 16 vCPUs (AMD EPYC).", "melt and quench of the insulator on the channel with PET-MAD, 10 runs (331 atoms): 1,377 to 3,104 s each on 16 vCPUs (AMD EPYC).", "r²SCAN relaxation of the stack in the DFT code, 10 runs (421 atoms): 459 to 1,028 s each on 16 vCPUs (AMD EPYC, Intel Xeon)."]}